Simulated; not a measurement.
{"formula": "BaSbBr", "space_group": "P2_1/m", "property": "band gap", "method": {"name": "HSE06, without phonons or spin–orbit coupling, but for the values that name the coupling", "program": "dft", "known_error": "In our tests HSE06 closed several narrow gaps, of up to 0.3 eV, and an optical one of 0.75 eV. A zero can also be false where the real crystal has a lower symmetry."}, "notes": ["The calculation keeps the crystal's symmetry, so it could miss a gap that needs orbitals or charges to order, or atoms to pair.", "The change that spin–orbit coupling makes to the gap is from HSE06 made self-consistent with it.", "A gap that the coupling opens usually lies between inverted bands.", "The remaining notes are on the crystal's structure and ground state.", "The ground state's two gaps alone don't show whether spin–orbit coupling has inverted the bands."], "caution": "The crystal's structure or ground state is in some doubt; see the notes after the results.", "structure": {"cell": {"a": 4.576, "b": 4.437, "c": 9.991, "beta": 91.29}, "sites": [["Ba", "2e", 0.2369, 0.25, 0.2785], ["Sb", "2e", 0.7094, 0.25, 0.004], ["Br", "2e", 0.2563, 0.25, 0.6182]], "relaxed_in": "r²SCAN+rVV10", "starting_structure": "a calculated one from the Alexandria database"}, "values": {"band_gap_eV": 0.0, "band_gap_with_spin_orbit_eV": 0.15}, "ground_state": {"method": "r²SCAN+rVV10", "program": "dft", "energy_above_hull_meV_per_atom": 0, "band_gap_eV": 0.0, "band_gap_with_spin_orbit_eV": 0.13, "magnetic_order": "none"}, "notes_on_the_results": {"notes": ["The valence and conduction bands overlap, by at least 0.05 eV.", "The remaining notes are on the crystal's structure and ground state.", "The ground state's bands, in r²SCAN+rVV10, touch or overlap only slightly, and that functional can close a real gap."]}, "run_times": {"this_property": ["HSE06 single point with band energies (6 atoms, 72 k-points, bands at 6 k-points): 26 s on 16 vCPUs (Intel Xeon).", "HSE06+SOC single point with band energies, 4 runs (6 atoms, 72 k-points): from 75 s (bands at 14 k-points) to 4.5 min (bands at 15 k-points) on 16 vCPUs, summing to 10 min.", "Together these used 2.8 vCPU-hours."]}}